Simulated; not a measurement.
{"subject": "A step of wet etching: the Ge–H bond of GeH(GeH₃)(OH)–H, attacked in water by peracetic acid, as an oxidant, with 3 further water molecules", "context": "The cluster is a free molecule that stands for one site of germanium, with no lattice to hold it. The etchant is met in mixtures of HF, H₂O₂ and acetic acid. Clusters and etchants are crossed systematically, so this needn't be a workable etch, and one step's rate isn't a film's etch rate.", "cluster_smiles": "[OH][GeH:1]([GeH3])[H:2]", "etchant_smiles": "[OH:3][O:4]C(C)=O", "numbered_atoms": "1 is the centre, 2 leaves it, and 3 or an atom like it attacks, and parts from 4. Protons on N, O, S and halogens are free to move, so the names are of the starting forms.", "total_charge": 0, "method": {"search": "A learned potential (OrbMol-v2), with a correction for the solvent that we fitted to DFT, searched at random for the complexes, intermediates and saddles, with protons passing directly or by way of the other molecules. It kept only paths on which the named etchant breaks the named bond, though a water may bind the centre too, and which leave the cluster's other bonds whole. So an attack by another of the molecules, on another bond or on a capping group may be faster. Most of that search ran on a quicker network that we taught to copy the potential, which then refined the lowest. A further search sought only a 1,2-shift, in which the oxidant's O binds one end of the bond, and the other end moves on to it as the oxidant splits. All structures are closed shells, so no path by way of radicals, or of the solid's own electrons and holes, was searched.", "structures_and_vibrations": "B3LYP-D4 in PySCF, in a C-PCM continuum of water with SMD's radii (but at least 2 Å for metals), then converged the lowest candidates, followed each saddle downhill to both its ends by relaxations in short steps, and gave the vibrations, by differences of its forces. Its basis is def2-SVP on H to F, and def2-TZVP on heavier atoms without the main groups' f functions, with diffuse functions on N, chalcogens and halogens. Every structure, vibration and energy here is from DFT or beyond. ", "energies": "Final energies are single points by PySCF, in the def2-TZVPD basis with density fitting, in SMD's continuum of water at 25 °C, with SMD18's radii for Br and I and at least 2 Å for each metal. Elements past Kr have def2's scalar-relativistic core potentials, and there is no other relativity, no spin–orbit coupling and no counterpoise correction. The second continuum is C-PCM, with 1.2 times the van der Waals radii (1.32 Å for H, and at least 2.4 Å for metals) and no surface tensions. The values in a vacuum are on the same structures. There most ions with two or more negative charges don't bind their last electrons, which only the basis holds in. CCSD(T) is a composite estimate of its basis limit in a vacuum, with ωB97M-V's solvation energy added: Hartree–Fock in quadruple zeta, MP2's correlation extrapolated from triple and quadruple zeta (both by PySCF), and Psi4's DLPNO-CCSD(T) less its local MP2 in triple zeta, with its normal cut-offs, but for a tight one on pairs and looser ones on triples. The bases are jun-cc-pV(n+d)Z for H, B to F and Al to Cl, cc-pwCVnZ for the d block, and aug-cc-pwCVnZ less its highest diffuse shell for the heavier p block, with core potentials from Cu on. The d block's outer cores and the heavier p block's d shells are correlated, and other cores are frozen. On 14 small reactions of ours, the local approximation was 0.014 eV (0.6% of their mean size) from canonical CCSD(T) on average, and at most 0.04 eV (3%), and bound every complex a little too weakly.", "charges_and_bond_orders": "Charges, Wiberg's bond orders (both in intrinsic atomic orbitals) and frontier levels are ωB97M-V's in SMD. Atoms are numbered by their lines in that point's own structure, and angles are in degrees.", "free_energies": "A free energy adds to each method's energy the zero-point and thermal terms of a rigid rotor and harmonic oscillator, with Grimme's free-rotor entropy for soft modes, at 1 mol/L. Each state is the lowest arrangement that was found for it, with no symmetry number or entropy of conformers, so values are for one bond. Changes of conformer and of hydrogen bonds, the moves of protons away from an intermediate's centre or within the reactants' and products' complexes, and a metal's uptake of water are all taken to be fast.", "barriers_and_rates": "The barrier is the largest rise in free energy along the path, from the separate reactants, their complex, or any intermediate that is reached before that rise's top. B3LYP-D4, with estimated thermal terms, judges which minima off the path are so reached. But where such a minimum seemed deep enough to raise the barrier, and its way in lay within about 30 kJ/mol of that top, ωB97M-V at 25 °C settles it for all methods. Every method's barrier is along the path that is lowest by ωB97M-V, which needn't be its own lowest. Rates are Eyring's, with no tunnelling or recrossing. The continuum is that of pure water at 25 °C at every temperature, which is a rough stand-in for a hot or concentrated bath, and its own entropy is counted in the energy. Bringing molecules together costs a gas's entropy here, so a barrier from the separate reactants probably grows too fast with temperature, by roughly 15 kJ/mol in 100 K, and these rates give no reliable activation energy."}, "known_errors": "These calculations missed their check against measurements, in every method. On 31 measured rates of molecules in water, ωB97M-V's barriers are 13 kJ/mol (17%) off on average, which is over a hundredfold in rate. It orders 49 of 53 clearly different pairs of molecules' rates rightly, but its differences are about as far off as the measured ones are large. Against 19 etch rates of Si, Ge and their compounds, each taken as one site's barrier, it's 27 kJ/mol (30%) off, and orders only 16 of 21 clear pairs rightly, so it doesn't predict selectivities. Its 22 activation energies are 30 kJ/mol (51%) too low on average. No molecule tested an oxidation, fluoride's attack on Si, or any bond of Si or Ge but Si–O, and nothing tested HfO₂, ZrO₂, a low-k film or any III–V compound but AlN. For bonds of Ge, ωB97M-V rightly makes SiGe slower than Si in TMAH, but with a barrier 40 kJ/mol (46%) too high. That of Ge in H₂O₂ is 57 (83%) too high, which wrongly makes it slower than Si there, though it really etches far faster. In our oxidations by peroxides, ωB97M-V is on average 14 kJ/mol (about 12% of the barrier) above CCSD(T) at 100 highest saddles whose O–O is over 1.7 Å, by up to 49, but on average level with it at 292 shorter ones. So a barrier with a long O–O is probably too high, and its choice between two mechanisms with unlike O–O lengths is unreliable. The products' complex is the lowest oxidised form that was found, which may lie further steps beyond the last saddle. In our own tests, three new searches in place of the one, with an earlier and less thorough way of following them up, moved 102 barriers by 4 kJ/mol (6%) on average, 13 of them by over 10, and by at most 26. Converging and vibrating the structures again in a triple-zeta basis on every atom moved 21 smaller cases' barriers by 1.2 kJ/mol (1.4%) on average, and by at most 4. The forces leave out the grid's response. Adding it, on a finer grid, moved 34 structures' free energies by 0.3 kJ/mol on average (0.4% of a typical barrier), and by at most 3.", "separate_reactants": {"about": "The zero of every level is the cluster alone at 1 mol/L, and the etchant together with its waters at 1 mol/L, each in the continuum.", "cluster": {"centre": "Ge2", "centre's_charge": 0.71, "centre's_neighbours": [{"atoms": "Ge2–H5", "group": "H, which leaves", "length_ang": 1.545, "bond_order": 0.93, "charge": -0.11}, {"atoms": "Ge2–O1", "group": "OH", "length_ang": 1.837, "bond_order": 0.73, "charge": -0.9, "hydrogen_bonds_accepted": 0, "angle_from_the_leaving_atom": 107}, {"atoms": "Ge2–Ge3", "group": "GeH₃", "length_ang": 2.438, "bond_order": 0.96, "charge": 0.25, "angle_from_the_leaving_atom": 113}, {"atoms": "Ge2–H6", "group": "H", "length_ang": 1.539, "bond_order": 0.95, "charge": -0.1, "angle_from_the_leaving_atom": 110}], "highest_filled_eV": -9.608, "lowest_empty_eV": 1.107}, "etchant_with_its_waters": {"molecules": "C₂H₄O₃ + 3 H₂O", "highest_filled_eV": -11.032}}, "mechanism": "oxidation in one step", "lowest_path_found": [{"point": "the reactants' complex", "molecules": "C₂H₄O₃ + Ge₂H₆O + 3 H₂O", "free_energy_at_25_C_kJ_per_mol": {"ωB97M-V": 18.2, "PBE0-D3(BJ)": 15.0, "r²SCAN-D4": 15.4, "LC-ωPBE-D3(BJ)": 18.1, "ωB97M-V in C-PCM": 24.3}, "energy_without_thermal_terms_by_ωB97M-V_kJ_per_mol": -36.4, "centre": "Ge2", "centre's_charge": 0.69, "centre's_neighbours": [{"atoms": "Ge2–H4", "group": "H, which leaves", "length_ang": 1.543, "bond_order": 0.94, "charge": -0.1}, {"atoms": "Ge2–O1", "group": "OH", "length_ang": 1.845, "bond_order": 0.7, "charge": -0.8, "hydrogen_bonds_accepted": 2, "angle_from_the_leaving_atom": 106}, {"atoms": "Ge2–Ge3", "group": "GeH₃", "length_ang": 2.438, "bond_order": 0.97, "charge": 0.26, "angle_from_the_leaving_atom": 114}, {"atoms": "Ge2–H14", "group": "H", "length_ang": 1.538, "bond_order": 0.95, "charge": -0.09, "angle_from_the_leaving_atom": 111}]}, {"point": "saddle 1", "what": "Between the two ends of its descents, Ge2–O5 forms, H4–O5 forms, Ge2–H4 breaks, O5–O6 breaks, H18 moves from O5 to O11 and H25 moves from O11 to O6.", "unstable_mode_per_cm": "817i", "that_mode_mostly_changes": ["H4–O5", "Ge2–H4"], "free_energy_at_25_C_kJ_per_mol": {"ωB97M-V": 124.2, "PBE0-D3(BJ)": 93.1, "r²SCAN-D4": 59.1, "LC-ωPBE-D3(BJ)": 143.9, "ωB97M-V in C-PCM": 131.1}, "energy_without_thermal_terms_by_ωB97M-V_kJ_per_mol": 77.0, "centre": "Ge2", "centre's_charge": 0.74, "centre's_neighbours": [{"atoms": "Ge2–H4", "group": "H, which leaves", "length_ang": 1.632, "bond_order": 0.66, "charge": -0.02}, {"atoms": "Ge2–O1", "group": "OH", "length_ang": 1.821, "bond_order": 0.75, "charge": -0.85, "hydrogen_bonds_accepted": 1, "angle_from_the_leaving_atom": 104}, {"atoms": "Ge2–Ge3", "group": "GeH₃", "length_ang": 2.443, "bond_order": 0.95, "charge": 0.29, "angle_from_the_leaving_atom": 107}, {"atoms": "Ge2–O5", "group": "OH(O)", "length_ang": 2.972, "bond_order": 0.1, "charge": -0.43, "hydrogen_bonds_accepted": 0, "angle_from_the_leaving_atom": 13}, {"atoms": "Ge2–H14", "group": "H", "length_ang": 1.538, "bond_order": 0.94, "charge": -0.07, "angle_from_the_leaving_atom": 110}], "other_changing_bonds": [{"atoms": "H4–O5", "length_ang": 1.424, "bond_order": 0.25}, {"atoms": "O5–O6", "length_ang": 1.728, "bond_order": 0.64}]}, {"point": "the products' complex", "molecules": "Ge₂H₆O₂ + C₂H₄O₂ + 3 H₂O", "free_energy_at_25_C_kJ_per_mol": {"ωB97M-V": -364.6, "PBE0-D3(BJ)": -362.9, "r²SCAN-D4": -358.9, "LC-ωPBE-D3(BJ)": -366.0, "ωB97M-V in C-PCM": -355.2}, "energy_without_thermal_terms_by_ωB97M-V_kJ_per_mol": -429.3, "centre": "Ge2", "centre's_charge": 1.02, "centre's_neighbours": [{"atoms": "Ge2–H4", "group": "H(O), which leaves", "length_ang": 2.865, "bond_order": 0, "charge": 0.38}, {"atoms": "Ge2–O1", "group": "OH", "length_ang": 1.824, "bond_order": 0.74, "charge": -0.86, "hydrogen_bonds_accepted": 1}, {"atoms": "Ge2–Ge3", "group": "GeH₃", "length_ang": 2.434, "bond_order": 0.95, "charge": 0.28}, {"atoms": "Ge2–O5", "group": "OH", "length_ang": 1.829, "bond_order": 0.72, "charge": -0.84, "hydrogen_bonds_accepted": 0}, {"atoms": "Ge2–H14", "group": "H", "length_ang": 1.538, "bond_order": 0.92, "charge": -0.09}]}], "barrier": {"at_25_C_kJ_per_mol": {"ωB97M-V": 124.2, "PBE0-D3(BJ)": 93.1, "r²SCAN-D4": 59.1, "LC-ωPBE-D3(BJ)": 143.9, "ωB97M-V in C-PCM": 131.1}, "range_over_the_methods_kJ_per_mol": 84.8, "that_range_as_percent_of_ωB97M-V's_barrier": 68, "by_ωB97M-V_it_runs": "from the separate reactants to saddle 1", "its_parts_by_ωB97M-V_kJ_per_mol": {"energy_in_a_vacuum": 70.5, "the_continuum": 6.5, "zero_point_energy": -2.2, "thermal_enthalpy": 1.4, "minus_T_times_entropy": 48.0}, "the_same_rise_by_the_structures'_B3LYP-D4_kJ_per_mol": 80.2}, "rates": [{"celsius": 25, "barrier_by_ωB97M-V_kJ_per_mol": 124.2, "log10_of_the_rate_per_second_with_1_mol_per_L_of_etchant": {"ωB97M-V": -9.0, "PBE0-D3(BJ)": -3.5, "r²SCAN-D4": 2.4, "LC-ωPBE-D3(BJ)": -12.4, "ωB97M-V in C-PCM": -10.2}, "log10_of_the_dilute_rate_constant_from_the_separate_reactants_by_ωB97M-V_L_per_mol_s": -9.0}, {"celsius": 80, "barrier_by_ωB97M-V_kJ_per_mol": 133.6, "log10_of_the_rate_per_second_with_1_mol_per_L_of_etchant": {"ωB97M-V": -6.9, "PBE0-D3(BJ)": -2.3, "r²SCAN-D4": 2.7, "LC-ωPBE-D3(BJ)": -9.8, "ωB97M-V in C-PCM": -7.9}}], "net_reaction": {"about": "That bond's reaction with the neutral reagent, between separate molecules in the continuum with no explicit water, each at 1 mol/L but for water, which is pure. The path's own products may differ from these, as by taking up water. Against eight measured equilibria, ωB97M-V's net reactions are 28 kJ/mol (109%) too favourable for the four in which HF replaces a borate's OH, and 6 (47%) off on average for the rest.", "smiles": "CC(=O)OO + [OH][GeH2][GeH3] >> CC(=O)O + [OH][GeH]([OH])[GeH3]", "free_energy_at_25_C_kJ_per_mol": {"ωB97M-V": -381.7, "PBE0-D3(BJ)": -374.4, "r²SCAN-D4": -369.6, "LC-ωPBE-D3(BJ)": -383.3, "CCSD(T)": -389.1, "ωB97M-V in C-PCM": -372.1}, "energy_without_thermal_terms_by_ωB97M-V_kJ_per_mol": -390.1}, "other_saddles_or_held_points": {"about": "These are the structures' own B3LYP-D4 energies, with no thermal terms, above the reactants' complex. None is on the paths above.", "list": [{"between": ["the products' complex", "an adduct"], "is_a_saddle": true, "energy_kJ_per_mol": 102.8, "changing_bonds_ang": ["Ge–H 1.65", "Ge–O 3.25", "H–O 1.57", "O–O 1.78"]}]}, "starts_in_the_search": 10708, "doubts": ["Some of these results are doubtful; see the notes after them."], "series": ["Ge(GeH₃)–H, with H or OH on the centre, in which what changes is the number of OH groups on the centre", "GeH(GeH₃)(OH)–H with each etchant"], "structures_ang": {"the separate cluster": ["O 1.021 1.671 0.957", "Ge -0.526 0.808 0.470", "Ge 0.019 -1.160 -0.861", "H 1.632 1.067 1.407", "H -1.287 0.465 1.771", "H -1.271 1.908 -0.305", "H 0.928 -2.103 -0.048", "H -1.270 -1.915 -1.242", "H 0.755 -0.741 -2.148"], "the reactants' complex": ["O 0.096 -1.380 0.079", "Ge 1.596 -1.612 1.129", "Ge 2.364 0.596 1.819", "H 1.154 -2.519 2.296", "O 0.279 0.038 -2.083", "O 1.070 1.148 -1.649", "C 0.343 2.164 -1.126", "C 1.224 3.339 -0.835", "O -0.857 2.109 -0.949", "O -1.913 0.187 0.946", "O -3.710 -1.562 -0.216", "O -1.635 -3.255 -0.888", "H -0.602 -0.825 0.524", "H 2.542 -2.370 0.182", "H 3.048 0.506 3.197", "H 3.364 1.165 0.797", "H 1.149 1.536 1.918", "H -0.922 -2.675 -0.520", "H 2.286 3.070 -0.847", "H 0.942 3.759 0.140", "H 1.033 4.100 -1.609", "H -2.628 -0.348 0.523", "H -1.706 0.891 0.303", "H -3.031 -2.220 -0.508", "H 0.250 -0.548 -1.249", "H -4.115 -1.238 -1.034", "H -1.620 -4.054 -0.339"], "saddle 1": ["O -1.022 2.079 -0.695", "Ge 0.787 2.259 -0.589", "Ge 1.746 2.365 -2.834", "H 1.299 0.857 0.069", "O 1.086 -0.450 0.594", "O 0.957 -2.059 1.212", "C 0.098 -2.776 0.537", "C 0.012 -4.199 1.049", "O -0.584 -2.384 -0.408", "O -2.226 1.791 1.709", "O -0.093 0.491 2.757", "O -1.225 -0.264 -2.079", "H -1.219 1.258 -1.217", "H 0.995 3.413 0.406", "H 3.281 2.359 -2.735", "H 1.260 3.647 -3.533", "H 1.258 1.125 -3.604", "H 0.637 -0.077 1.427", "H 0.695 -4.388 1.885", "H -1.026 -4.385 1.364", "H 0.245 -4.878 0.214", "H -2.387 2.672 2.080", "H -1.830 1.953 0.813", "H -0.910 0.966 2.450", "H -0.412 -0.244 3.303", "H -0.918 -0.959 -1.453", "H -0.502 -0.171 -2.719"], "the products' complex": ["O 0.739 0.728 1.792", "Ge 1.885 1.120 0.428", "Ge 3.926 -0.156 0.790", "H -0.537 0.975 -1.096", "O 0.980 0.552 -1.057", "O -1.526 1.161 -1.277", "C -2.214 1.531 -0.210", "C -3.668 1.771 -0.492", "O -1.709 1.659 0.904", "O 0.652 -2.150 -0.852", "O -1.882 -1.732 -1.983", "O 0.512 -1.998 1.852", "H -0.152 1.075 1.545", "H 1.922 2.646 0.242", "H 4.501 0.204 2.170", "H 4.934 0.206 -0.312", "H 3.587 -1.654 0.729", "H 0.940 -0.438 -1.079", "H -4.184 2.122 0.409", "H -3.771 2.508 -1.303", "H -4.124 0.831 -0.843", "H 0.616 -2.204 0.140", "H 1.328 -2.783 -1.135", "H -1.002 -1.955 -1.608", "H -1.944 -0.769 -1.863", "H -0.359 -2.242 2.198", "H 0.549 -1.009 1.913"]}, "notes_on_the_results": {"doubts": ["The structures' own method gives a barrier 44 kJ/mol lower, so ωB97M-V's own saddle may lie elsewhere."]}, "run_times": ["search by a learned potential (OrbMol-v2) plus a model of solvation, 2 runs (27 atoms): 269 to 636 s each on 32 vCPUs (AMD EPYC, Intel Xeon).", "convergence of saddles, with the descents to their ends, by B3LYP-D4 in C-PCM water, in PySCF, 2 runs (27 atoms): 848 to 1,314 s each on 8 vCPUs (AMD EPYC).", "relaxation of the lowest candidates by B3LYP-D4 in C-PCM water, in PySCF, 2 runs (27 atoms): 432 to 585 s each on 8 vCPUs (AMD EPYC).", "vibrations by B3LYP-D4 in C-PCM water, in PySCF, 4 runs (18 to 27 atoms): 214 to 1,226 s each on 16 vCPUs (AMD EPYC).", "def2-TZVPD single points in PySCF, in four functionals in SMD water, and in ωB97M-V also in C-PCM and a vacuum, 4 runs (27 atoms): 573 to 803 s each on 8 vCPUs (AMD EPYC, Intel Xeon).", "search by a learned potential (OrbMol-v2) plus a model of solvation, 4 runs (8 to 10 atoms): 22 to 279 s each on 4 vCPUs (AMD EPYC).", "relaxation of the lowest candidates by B3LYP-D4 in C-PCM water, in PySCF, 5 runs (8 to 18 atoms): 30 to 246 s each on 4 vCPUs (AMD EPYC).", "vibrations by B3LYP-D4 in C-PCM water, in PySCF, 4 runs (8 to 10 atoms): 50 to 172 s each on 4 vCPUs (AMD EPYC).", "search by a learned potential (OrbMol-v2) plus a model of solvation, 2 runs (18 atoms): 284 to 634 s each on 16 vCPUs (AMD EPYC).", "def2-TZVPD single points in PySCF, in four functionals in SMD water, and in ωB97M-V also in C-PCM and a vacuum, 5 runs (8 to 18 atoms): 44 to 325 s each on 4 vCPUs (AMD EPYC)."]}